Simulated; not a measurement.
{"series": "Loss of thf from MMe3(thf) as a neutral molecule, in the gas", "what_changes": "the central atom, M", "about": "These values are gathered from the members' own records, and the series may have further members that aren't given here. A pair of members is compared in the methods that have both. The methods disagree on it if two put it in opposite orders, each by more than any stated margin, and it's otherwise too close to tell if one is within that margin. Signs are counted likewise. A percentage is null where the mean size is within the margin. Agreement between methods doesn't show that they're right.", "quantities": [{"quantity": "the reaction's enthalpy at 298 K, in kJ/mol", "methods_and_checks": ["Single points, in Gaussian bases, on PBE0-D3(BJ) structures, with shared vibrational and spin–orbit terms. CCSD(T) is in a triple-zeta basis, with MP2's correction to quadruple zeta. A member may never have been made. The check that follows covers only the members that are marked as within it. On 25 measured binding enthalpies of neutral ligands (mostly CO on transition metals, and amines and ethers on group 13), ωB97M-V is off by a mean of 13 kJ/mol (12%), and misses the marks that were set beforehand."], "members": [{"member": "AuMe3(thf)", "note": "It's within the check.", "ωB97M-V": 81.9, "PBE0-D3(BJ)": 73.9, "r²SCAN-D4": 80.4, "ωB97M(2)": 87.5, "CCSD(T)": 81.5}, {"member": "BMe3(thf)", "note": "It's within the check.", "ωB97M-V": 33.1, "PBE0-D3(BJ)": 27.7, "r²SCAN-D4": 28.9, "ωB97M(2)": 34.9, "CCSD(T)": 37.6}, {"member": "AlMe3(thf)", "note": "It's within the check.", "ωB97M-V": 95.4, "PBE0-D3(BJ)": 90.2, "r²SCAN-D4": 95.3, "ωB97M(2)": 94.2, "CCSD(T)": 97.8}, {"member": "GaMe3(thf)", "note": "It's within the check.", "ωB97M-V": 61.2, "PBE0-D3(BJ)": 54.8, "r²SCAN-D4": 60.8, "ωB97M(2)": 62.5, "CCSD(T)": 64.5}, {"member": "InMe3(thf)", "note": "It's within the check.", "ωB97M-V": 58.0, "PBE0-D3(BJ)": 51.0, "r²SCAN-D4": 55.7, "ωB97M(2)": 58.3, "CCSD(T)": 60.0}], "agreement": {"margin": 4.0, "all methods": {"on_each_member's_sign": {"agree": 5, "disagree": 0}, "on_each_pair's_order": {"agree": 9, "disagree": 0, "too_close_to_tell": 1}}, "PBE0-D3(BJ) against ωB97M-V": {"on_each_member's_sign": {"agree": 5, "disagree": 0}, "on_each_pair's_order": {"agree": 9, "disagree": 0, "too_close_to_tell": 1}, "mean_difference": -6.4, "mean_absolute_difference_as_percent_of_the_mean_size": 9.7, "mean_absolute_difference_in_changes_between_members_as_percent_of_their_mean_size": 4.8}, "r²SCAN-D4 against ωB97M-V": {"on_each_member's_sign": {"agree": 5, "disagree": 0}, "on_each_pair's_order": {"agree": 9, "disagree": 0, "too_close_to_tell": 1}, "mean_difference": -1.7, "mean_absolute_difference_as_percent_of_the_mean_size": 2.6, "mean_absolute_difference_in_changes_between_members_as_percent_of_their_mean_size": 6.8}, "ωB97M(2) against ωB97M-V": {"on_each_member's_sign": {"agree": 5, "disagree": 0}, "on_each_pair's_order": {"agree": 9, "disagree": 0, "too_close_to_tell": 1}, "mean_difference": 1.56, "mean_absolute_difference_as_percent_of_the_mean_size": 3.1, "mean_absolute_difference_in_changes_between_members_as_percent_of_their_mean_size": 10.2}, "CCSD(T) against ωB97M-V": {"on_each_member's_sign": {"agree": 5, "disagree": 0}, "on_each_pair's_order": {"agree": 9, "disagree": 0, "too_close_to_tell": 1}, "mean_difference": 2.36, "mean_absolute_difference_as_percent_of_the_mean_size": 3.8, "mean_absolute_difference_in_changes_between_members_as_percent_of_their_mean_size": 7.5}}}, {"quantity": "the length of the bond that breaks, in Å", "methods_and_checks": ["Relaxed in PBE0-D3(BJ), in the DFT code. On 33 measured gas-phase bond lengths, PBE0-D3(BJ) is off by a mean of 0.009 Å (0.5%), and passes the marks that were set beforehand."], "members": [{"member": "AuMe3(thf)", "PBE0-D3(BJ)": 2.222}, {"member": "BMe3(thf)", "PBE0-D3(BJ)": 1.746}, {"member": "AlMe3(thf)", "PBE0-D3(BJ)": 1.991}, {"member": "GaMe3(thf)", "PBE0-D3(BJ)": 2.189}, {"member": "InMe3(thf)", "PBE0-D3(BJ)": 2.424}]}]}